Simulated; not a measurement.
{"formula": "Ba3Au2Zn4", "space_group": "C2/m", "property": "optical response and colour of a metal", "method": {"name": "r²SCAN", "program": "dft", "known_error": "In our tests on 21 metals, its reflectance near 633 nm missed the measured one by 4 percentage points in the median, but by 19 to 28 in copper, TiN and AuAl₂, and in an earlier test by 38 in VN."}, "notes": ["The spectrum is that of independent particles, without local fields or spin–orbit coupling. The free electrons' damping isn't calculated, but taken as 0.1 eV. The transitions between bands are smeared by 0.1 eV, and their lifetimes, which would smooth peaks and dips, are left out.", "A reflectance is a flat surface's at normal incidence, and the colour is that of its mirror reflection in daylight. They and ε are means over polarisations. The film is free-standing and has that mean ε, and the sunlight is AM1.5G. The sphere is far smaller than the wavelength, and a value for a range is a mean over photon energy.", "r²SCAN puts the filled d bands of Au too high, so any transitions from them begin too low, in a true metal by some tenths of an eV.", "The lowest plasmon is taken as the first energy at which ε₁ rises through zero with an ε₂ under 2, or under 5 if that zero is sharp. The strongest peak of energy loss can lie far higher."], "values": {"unscreened_plasma_energy_of_free_electrons_eV": 4.29, "least_unscreened_plasma_energy_over_polarisations_eV": 3.77, "polarisation_of_plasmon_and_onset": "in the direction in which the crystal conducts best", "lowest_plasmon_eV": 7.49, "interband_onset_eV": null, "reflectance_percent": {"450 nm": 55, "550 nm": 66, "633 nm": 64, "650 nm": 64}, "permittivity_at_633_nm": {"ε1": -9.5, "ε2": 11}, "interband_ε2": {"0.5 eV": 50, "0.75 eV": 35, "1 eV": 35, "1.25 eV": 28, "1.5 eV": 17, "2 eV": 10, "3 eV": 3.7, "5 eV": 4.7}, "plasmonic_quality_−ε1/ε2_at_633_nm": 0.9, "colour_CIELAB": {"L*": 84, "a*": -4, "b*": 8, "C*": 9}, "sunlight_absorbed_by_an_opaque_piece_percent": 33, "daylight_through_a_10_nm_film_percent": 43, "width_of_hyperbolic_range_eV": 0.0, "absorption_of_a_small_sphere_in_water_um2_per_um3": {"400 to 700 nm": 37, "700 to 1350 nm": 6.1}, "mean_interband_ε2_from_800_to_2500_nm": 32}, "structure": {"cell": {"a": 12.127, "b": 4.627, "c": 9.162, "beta": 101.49}, "sites": [["Ba", "2a", 0, 0, 0], ["Ba", "4i", 0.331, 0, 0.3358], ["Au", "4i", 0.3891, 0, 0.7237], ["Zn", "4i", 0.0522, 0, 0.3865], ["Zn", "4i", 0.2746, 0, 0.946]], "relaxed_in": "r²SCAN", "starting_structure": "a calculated one from the Alexandria database"}, "ground_state": {"method": "r²SCAN", "program": "dft", "energy_above_hull_meV_per_atom": 31, "magnetic_order": "none"}, "notes_on_the_results": {"notes": ["The free electrons' plasma energy is 4.29 eV (4.6 along b, 4.5 at 32° from c and 3.8 at 43° from a). The plasmon is given for light polarised in the direction in which the crystal conducts best. With the transitions between bands, the lowest plasmon lies at 7.49 eV, where that polarisation's ε₁ rises through zero and ε₂, with the free electrons' part, is 1.5.", "Up to 8 eV, the mean ε₂ of the transitions between bands has a local peak of 5.1 at 5.3 eV. For light polarised in the direction in which the crystal conducts best, the ε₂ of the transitions between bands is already over 1 at 0.3 eV, the lowest energy that is looked at, so no onset is given. A clear window, in which it stays under 1 just above the plasmon, is looked for only where the plasmon lies under 5 eV.", "At 633 nm, by axis, ε is −13 + 13i at 30° from c, −12 + 12i along b and −3.4 + 7.1i at 42° from a. Depending on the polarisation, the reflectance runs from 50 to 71%, a contrast of 22 points by the unrounded values.", "Between 0.5 and 5 eV, a small sphere of it in water absorbs with its most prominent peak at 3.24 eV, where its cross-section for each volume is 84 μm² per μm³ and ε is −3.1 + 2.8i for the polarisation that absorbs most. The sphere's plasmon needs ε₁ near −3.5 and a small ε₂.", "From 2.85 eV to 6.37 eV, ε₁ is negative for one polarisation and positive for another, and that is the widest of several such stretches. But to count as hyperbolic it has to be larger in size than ε₂ in both, and no such range is 0.05 eV wide. Within that stretch it comes nearest at 3.80 eV, where ε is −1.3 + 3.9i along b and 1.1 + 3.2i at 43° from a."]}, "run_times": {"this_property": ["r²SCAN single point with independent-particle optics (9 atoms, 240 k-points, 144 bands, k·p interpolation between the k-points): 3.8 min on 4 vCPUs (AMD EPYC)."]}}